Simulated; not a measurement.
{"formula": "Ce2ZrS5", "space_group": "Pnma", "property": "refractive index and optical absorption", "method": {"name": "r²SCAN by independent particles, moved to HSE06's gap, without excitons, local fields, phonons or spin–orbit coupling", "program": "dft", "known_error": "We have no test on magnets, and in our tests on 54 other crystals with direct gaps over 1.2 eV, it missed the refractive index measured below the gap by 3% on average."}, "notes": ["Spin–orbit coupling, which is left out, splits a partly filled f shell, and may change the gap and this spectrum markedly.", "The onsets share the error of HSE06's gap. We have no test on such magnets, and in our tests on 44 magnetic insulators of 3d metals HSE06 missed the measured gap by 0.7 eV on average.", "The remaining notes are on the crystal's structure and ground state.", "r²SCAN leaves the 4f electron of trivalent Ce at the Fermi level, which can make an insulator a metal. A partly filled 4f shell has several states in r²SCAN, and a calculation can end in one that is up to 0.1 eV per atom above the lowest.", "Beside the open 4f shell of trivalent Ce, Eu or Yb, the gap in r²SCAN usually opens at the 4f levels, and was 4 to 8 times too narrow in our tests on five oxides.", "r²SCAN can choose the wrong magnetic order, or give one to a crystal that really has none."], "caution": "Some of these results are doubtful; see the notes after them.", "structure": {"cell": {"a": 11.577, "b": 8.107, "c": 7.412}, "sites": [["Ce", "8d", 0.1741, 0, 0.046], ["Zr", "4c", 0.0084, 0.25, 0.5738], ["S", "4c", 0.0037, 0.25, 0.944], ["S", "4c", 0.1882, 0.25, 0.3517], ["S", "4c", 0.2924, 0.25, 0.8306], ["S", "8d", 0.0802, 0.5348, 0.6714]], "relaxed_in": "r²SCAN", "starting_structure": "a calculated one from the Materials Project"}, "values": {"refractive_index_at_long_wavelengths": 2.72, "electronic_permittivity": 7.38, "refractive_index_at_589_nm": 2.95, "refractive_index_at_589_nm_by_polarisation": {"along a": 2.92, "along b": 3.0, "along c": 2.93}, "birefringence_at_long_wavelengths": 0.131, "birefringence_at_589_nm": 0.076, "abbe_number": null, "onset_of_direct_absorption_at_1_per_μm_eV": 1.73, "onset_above_band_gap_eV": 0.01, "onset_of_direct_absorption_at_10_per_μm_eV": 3.4, "direct_absorption_at_589_nm_per_μm": 2.6, "efficiency_of_an_ideal_solar_cell_0.5_μm_thick_by_direct_absorption_percent": 25.4}, "ground_state": {"method": "r²SCAN", "program": "dft", "energy_above_hull_meV_per_atom": 0, "magnetic_order": "ferromagnetic", "kind_of_order_is_decided_in_this_method": false}, "notes_on_the_results": {"notes": ["Every transition is moved up by 1.34 eV, which makes the least direct gap 1.72 eV, as in HSE06. That is also its band gap.", "The transition across r²SCAN's least direct gap, at Γ, is weak: its Kane energy 2|p|²/m is 0.08 eV, as a mean over polarisations (0.00 along a, 0.25 along b and 0.00 along c). The first transition at that point whose mean Kane energy is 1 eV or more lies 1.51 eV higher.", "Some polarisation reaches 1 per μm at 1.72 eV, and at 2.00 eV all of them do, a spread of 0.28 eV. By axis, it is first reached at 2.00 eV along a, 1.72 eV along b and 1.97 eV along c.", "Up to 9 eV, the mean ε₂, smoothed, has peaks of 1.5 at 2.3 eV and 11 at 6.5 eV.", "Light of 589 nm lies above the direct gap, so the index there is the real part of a complex one, which we haven't tested and which can change fast with the wavelength. The mean index doesn't rise from 656 nm to 486, where it is 2.91 and 2.82, so it has no Abbe number.", "Sunlight (AM1.5G) offers 21.9 mA/cm² above the band gap of 1.72 eV, of which a film 500 nm thick on a mirror, with no reflection at its front, absorbs 19.5. With only the radiative loss of a perfect absorber with that gap, a film's efficiency would be 25.4%. That is as uncertain as the absorption near the edge.", "The shift exceeds the gap that it corrects, so the strength of the absorption near the edge is uncertain. Where that absorption is strong, the index is uncertain too, even at long wavelengths. In a magnet one shift for all transitions is crude, and those within an ion's own shell, which colour many such crystals, are missing. r²SCAN misplaces the f levels of Ce, so the transitions from or to them are unreliable.", "The remaining notes are on the crystal's structure and ground state.", "The magnetic order is undecided, since the lowest states are too close to rank with confidence."]}, "run_times": {"this_property": ["HSE06 single point with band energies (32 atoms, 18 k-points, bands at 6 k-points, spin-polarised): 37 min on 32 vCPUs (AMD EPYC).", "r²SCAN single point with independent-particle optics, with its SCF unconverged, 2 runs (32 atoms, 72 k-points, spin-polarised): 6.4 min (1 k-point for the optics, 155 empty bands) and 7.7 min (247 empty bands) on 16 vCPUs (AMD EPYC).", "r²SCAN single point with independent-particle optics, 2 runs (32 atoms, 72 k-points, spin-polarised): 11 min (1 k-point for the optics, 155 empty bands) and 37 min (247 empty bands) on 32 vCPUs (AMD EPYC).", "Together these used 49 vCPU-hours."]}}